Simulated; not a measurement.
{"formula": "NaRa4Sb3O12", "space_group": "Im-3m", "property": "spin–orbit splittings at the band edges", "method": {"name": "r²SCAN with spin–orbit coupling", "program": "dft", "known_error": "In our tests on 11 semiconductors with no atom heavier than tellurium, r²SCAN's split-off energies were typically 5% under the measured ones (in Carrier and Wei, arXiv:cond-mat/0403409), while its gaps are usually too narrow, and its spin splittings have had only one test against measurement (Sakano et al., arXiv:1205.3005)."}, "notes": ["The bands, and so the gap, were made self-consistent with spin–orbit coupling, with no atom moved.", "The crystal has an inversion, which with time reversal keeps every level twofold, so no band's spins are split.", "The remaining notes are on the crystal's structure and ground state.", "Nearly all the compounds of Ra from which the hull is built are copies of like elements' compounds, so a missing competing phase is likelier than usual.", "The gap in r²SCAN is typically 20 to 30% too narrow, by our tests."], "structure": {"cell": {"a": 8.422}, "sites": [["Na", "2a", 0, 0, 0], ["Ra", "8c", 0.25, 0.25, 0.25], ["Sb", "6b", 0, 0.5, 0.5], ["O", "12d", 0.25, 0, 0.5], ["O", "12e", 0.2752, 0, 0]], "relaxed_in": "r²SCAN", "starting_structure": "a guess, made by putting other elements into another crystal's structure, with its cell estimated from like compounds, by learned potentials and a fit to DFT's volumes"}, "values": {"r²SCAN_gap_without_the_coupling_eV": 2.3, "r²SCAN_gap_with_the_coupling_eV": 2.3, "valence_top_at": "H", "conduction_bottom_at": "Γ", "valence_split_off_energy_eV": 0.02, "valence_spin_splitting_meV": 0, "valence_spin_splitting_coefficient_α_eV_Å": 0, "conduction_spin_splitting_meV": 0, "conduction_spin_splitting_coefficient_α_eV_Å": 0}, "ground_state": {"method": "r²SCAN", "program": "dft", "energy_above_hull_meV_per_atom": 0, "magnetic_order": "none"}, "notes_on_the_results": {"notes": ["Without the coupling, the valence edge at H is a threefold level. With it, the edge there is fourfold, counting spins, and a twofold level lies 20 meV lower, which is the split-off energy.", "Without the coupling, the conduction edge isn't a threefold level that lies clear of the other bands, so it gets no split-off energy."]}, "run_times": {"this_property": ["r²SCAN+SOC single point with band energies (20 atoms, 32 k-points, with a search for the band edges over many further k-points): 3.2 min on 16 vCPUs (Intel Xeon)."]}}